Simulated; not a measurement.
{"formula": "Pt6InGa", "space_group": "P4/mmm", "property": "optical response and colour of a metal", "method": {"name": "r²SCAN", "program": "dft", "known_error": "In our tests on 21 metals, its reflectance near 633 nm missed the measured one by 4 percentage points in the median, but by 19 to 28 in copper, TiN and AuAl₂, and in an earlier test by 38 in VN."}, "notes": ["The spectrum is that of independent particles, without local fields or spin–orbit coupling. The free electrons' damping isn't calculated, but taken as 0.1 eV. The transitions between bands are smeared by 0.1 eV, and their lifetimes, which would smooth peaks and dips, are left out.", "A reflectance is a flat surface's at normal incidence, and the colour is that of its mirror reflection in daylight. They and ε are means over polarisations. The film is free-standing and has that mean ε, and the sunlight is AM1.5G. The sphere is far smaller than the wavelength, and a value for a range is a mean over photon energy.", "The lowest plasmon is taken as the first energy at which ε₁ rises through zero with an ε₂ under 2, or under 5 if that zero is sharp. The strongest peak of energy loss can lie far higher. Over 8 eV ε₁ often grazes zero, so the plasmon can be many eV wide, and another zero could have counted. Its energy hasn't been tested against measurement."], "structure": {"cell": {"a": 3.966, "c": 7.912}, "sites": [["Pt", "1a", 0, 0, 0], ["Pt", "1b", 0, 0, 0.5], ["Pt", "4i", 0, 0.5, 0.2598], ["In", "1c", 0.5, 0.5, 0], ["Ga", "1d", 0.5, 0.5, 0.5]], "relaxed_in": "r²SCAN", "starting_structure": "a calculated one from the Alexandria database"}, "values": {"unscreened_plasma_energy_of_free_electrons_eV": 4.41, "least_unscreened_plasma_energy_over_polarisations_eV": 4.23, "polarisation_of_plasmon_and_onset": "none, as they are those of the mean ε", "lowest_plasmon_eV": 21.27, "interband_onset_eV": null, "reflectance_percent": {"450 nm": 63, "550 nm": 65, "633 nm": 62, "650 nm": 61}, "permittivity_at_633_nm": {"ε1": 8.5, "ε2": 40}, "interband_ε2": {"0.5 eV": 29, "0.75 eV": 25, "1 eV": 27, "1.25 eV": 25, "1.5 eV": 27, "2 eV": 40, "3 eV": 15, "5 eV": 7.8}, "colour_CIELAB": {"L*": 84, "a*": -4, "b*": 1, "C*": 4}, "sunlight_absorbed_by_an_opaque_piece_percent": 40, "daylight_through_a_10_nm_film_percent": 10, "width_of_hyperbolic_range_eV": 0.0, "absorption_of_a_small_sphere_in_water_um2_per_um3": {"400 to 700 nm": 10, "700 to 1350 nm": 3.6}, "mean_interband_ε2_from_800_to_2500_nm": 26}, "ground_state": {"method": "r²SCAN", "program": "dft", "energy_above_hull_meV_per_atom": 14, "magnetic_order": "none"}, "notes_on_the_results": {"notes": ["The free electrons' plasma energy is 4.41 eV (4.5 across c and 4.2 along c). The mean ε₁ first rises through zero at 0.77 eV, but with an ε₂ of 30 that is too damped to count as a plasmon. The lowest zero that is sharp, or has little loss, is the plasmon at 21.27 eV.", "Up to 8 eV, the mean ε₂ of the transitions between bands has local peaks of 40 at 2.0 eV and 6.9 at 6.8 eV. It is already over 1 at 0.3 eV, the lowest energy that is looked at, so no onset is given. A clear window, in which it stays under 1 just above the plasmon, is looked for only where the plasmon lies under 5 eV.", "At 633 nm, depending on the polarisation, it reflects 63% across c and 60% along c, a contrast of 2 points by the unrounded values.", "The absorption of a small sphere of it in water has no strong, clear peak between 0.5 and 5 eV, but rises to 62 μm² per μm³ by 5 eV. The sphere's plasmon needs ε₁ near −3.5 and a small ε₂.", "From 5.88 eV to 5.99 eV, ε₁ is negative for one polarisation and positive for another, and that is the widest of several such stretches. But to count as hyperbolic it has to be larger in size than ε₂ in both, and no such range is 0.05 eV wide. Within that stretch it comes nearest at 5.96 eV, where ε is 0.18 + 5.8i across c and −0.16 + 5.5i along c."]}, "run_times": {"this_property": ["r²SCAN single point with independent-particle optics (8 atoms, 486 k-points, 137 bands, k·p interpolation between the k-points): 2.0 min on 4 vCPUs (Intel Xeon)."]}}